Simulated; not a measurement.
{"formula": "AgBiSnSe4", "space_group": "Imma", "property": "electric field gradients and quadrupole couplings", "method": {"name": "r²SCAN+rVV10", "program": "dft", "known_error": "In our tests on 74 crystals, 83 quadrupole couplings of various elements lay typically 10% from the measured ones, and within 25% four times in five, though small ones can be far off."}, "notes": ["The gradients are for atoms at rest. Vzz is the tensor's principal value of largest size. A coupling is the size of eQVzz/h, for the isotope's tabulated quadrupole moment Q (Stone, IAEA, INDC(NDS)-0833, 2021, and for Bi arXiv:2503.19488). A site's number counts its element's sites in the structure's order. The gradients are calculated with harder PAW data than usual, which can change the gradients at elements other than Bi by about a tenth.", "Spin–orbit coupling is left out, which can move the gradients at and beside Bi and Sn. In our tests it moved some heavy elements' by next to nothing, and Bi's in Bi₂Se₃ by over half.", "The remaining notes are on the crystal's structure and ground state.", "r²SCAN+rVV10 puts Cu's and Ag's filled d levels too high, so such a compound's gap is typically 0.6 to 1.1 eV too narrow, and can close."], "caution": "Some of these results are doubtful; see the notes after them.", "values": {"sites": {"Ag": {"Vzz_1e21_V_per_m2": 3.17, "asymmetry": 0.45}, "Bi": {"Vzz_1e21_V_per_m2": 3.74, "asymmetry": 0.86, "Vzz_axis": "at 84° to its shortest bond (to Se)", "isotope": "209Bi", "quadrupole_coupling_size_MHz": 38.1, "highest_NQR_line_MHz": 5.96}, "Sn": {"Vzz_1e21_V_per_m2": -6.13, "asymmetry": 0.29}, "Se1": {"Vzz_1e21_V_per_m2": -11.4, "asymmetry": 0.74}, "Se2": {"Vzz_1e21_V_per_m2": 15.6, "asymmetry": 0.39}}}, "structure": {"cell": {"a": 8.159, "b": 8.252, "c": 11.492}, "sites": [["Ag", "4e", 0, 0.25, 0.6268], ["Bi", "4a", 0, 0, 0], ["Sn", "4c", 0.25, 0.25, 0.25], ["Se", "8h", 0, 0.023, 0.2544], ["Se", "8i", 0.2501, 0.25, 0.0164]], "relaxed_in": "r²SCAN+rVV10", "starting_structure": "a calculated one from the Alexandria database"}, "ground_state": {"method": "r²SCAN+rVV10", "program": "dft", "energy_above_hull_meV_per_atom": 39, "magnetic_order": "none"}, "notes_on_the_results": {"notes": ["By Löwdin's projections, Bi's p orbital along the axis of Vzz holds 0.76 electrons, and the two across it 0.77 each on average. These counts move charge from anions to cations, so they compare only between sites with like neighbours, and to about 0.03 electron. In our tests an imbalance of under 0.2 electron followed the gradient poorly.", "At Ag, Sn, Se1 and Se2, a coarser mesh of k-points may change the gradient by up to a quarter, or by 0.04 × 10²¹ V/m² where it is small.", "Where the asymmetry is near 1, Vzz's sign and axis say little."]}, "run_times": {"this_property": ["r²SCAN+rVV10 single point with electric field gradients, 2 runs (14 atoms, 800 eV cutoff): 46 s (6×6×6 k-mesh) and 84 s (8×8×8 k-mesh) on 16 vCPUs (AMD EPYC).", "r²SCAN+rVV10 single point (14 atoms, 6×6×6 k-mesh): 31 s on 16 vCPUs (AMD EPYC).", "Together these used 43 vCPU-minutes."]}}